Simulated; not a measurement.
{"formula": "Ca3Pd7P4", "space_group": "C2/m", "property": "plasma frequency and Fermi velocity", "method": {"name": "r²SCAN", "program": "The DFT code and BoltzTraP2 26.3.1", "known_error": "In our tests on 28 metals, its plasma frequencies missed the measured ones by 13% in the median and were mostly too high, most of all in the magnets Fe and FeSn, at 1.7 and 2.6 times the measured."}, "notes": ["BoltzTraP2 interpolated the bands from 686 irreducible k-points. The sums over the Fermi surface are at 300 K, without spin–orbit coupling. The plasma frequency is Drude's, unscreened. All electrons are taken to have one mean free path λ, which isn't calculated. Correlations that make electrons heavier are left out."], "structure": {"cell": {"a": 15.393, "b": 4.018, "c": 9.342, "beta": 125.5}, "sites": [["Ca", "2a", 0, 0, 0], ["Ca", "4i", 0.3263, 0, 0.3269], ["Pd", "2c", 0, 0, 0.5], ["Pd", "4i", 0.1738, 0, 0.4175], ["Pd", "4i", 0.3022, 0, 0.9621], ["Pd", "4i", 0.4906, 0, 0.7271], ["P", "4i", 0.1067, 0, 0.8194], ["P", "4i", 0.3333, 0, 0.7302]], "relaxed_in": "r²SCAN", "starting_structure": "a calculated one from the Open Quantum Materials Database"}, "values": {"plasma_frequency_eV": 2.73, "rms_fermi_velocity_1e5_m_per_s": 3.3, "resistivity_times_mean_free_path_1e-16_ohm_m2": 23.6, "lowest_plasma_frequency_eV": 2.04, "highest_plasma_frequency_eV": 3.44, "resistivity_times_mean_free_path_along_best_axis_1e-16_ohm_m2": 15.0, "resistivity_times_mean_free_path_along_worst_axis_1e-16_ohm_m2": 38.8}, "ground_state": {"method": "r²SCAN", "program": "dft", "energy_above_hull_meV_per_atom": 45, "magnetic_order": "none"}, "notes_on_the_results": {"notes": ["The plasma frequency is 3.44 eV along b, 2.54 at 2° from a and 2.04 at 2° from the normal to the ab plane, with a root mean square of 2.73. On their own k-mesh, these sums have 0.44 states per eV and atom at the Fermi level.", "The resistivity times λ is 15.0 × 10⁻¹⁶ Ω m² along b, 28.7 at 6° from a and 38.8 at 6° from the normal to the ab plane, with a harmonic mean of 23.6."]}, "run_times": {"this_property": ["r²SCAN single point with band energies, 5 runs (14 atoms, 225 k-points): from 14 s (bands at 95 k-points) to 31 s (bands at 686 k-points) on 16 vCPUs (AMD EPYC), summing to 1.7 min.", "BoltzTraP2, band interpolation and Boltzmann transport, 3 runs (14 atoms, 7 bands): from 2 s (95 irreducible k-points) to 4 s (686 irreducible k-points) on 4 vCPUs (Intel Xeon), summing to 9 s.", "Together these used 28 vCPU-minutes."]}}